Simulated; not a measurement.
{"formula": "In2O3", "space_group": "Pbcn", "property": "phonon spectrum", "method": {"name": "harmonic phonons by finite displacements in r²SCAN", "program": "The DFT code for the forces and phonopy 4.13 for the interpolation, with our own scripts for the force constants and sums", "known_error": "In our tests of r²SCAN on insulators without moments, the highest optical frequency at Γ, without any longitudinal shift, was typically 1.3% from the measured one (91 crystals) and the entropy at 298 K 1.2% (62), with nine in ten within about 6 and 4%, but one soft polar mode was 30% too low."}, "notes": ["The force constants are from frozen waves at 8 distinct wavevectors, on a superlattice that is at least 11 Å across.", "The LO–TO splitting is from Born charges and ε∞ found by perturbation theory with r²SCAN.", "The sums over the modes are given whether or not the crystal survives to each temperature, and leave out anharmonicity and thermal expansion.", "An instability between the calculated wavevectors could be missed, as could a weak one to a uniform strain.", "The Debye temperature is that of a Debye spectrum with the same mean frequency, and can lie far from the usual one, which rests on the sound waves.", "The dispersion's lines are in the reciprocal axes of the conventional cell, and run from Γ up to the wave that doubles the primitive cell. A point with * is interpolated, which is least sure for the lowest branches, and can make a real mode imaginary. At ζ = 0 the longitudinal modes have their shift for that direction.", "Wavevectors q are in the reciprocal axes of the conventional cell.", "The remaining notes are on the crystal's structure and ground state.", "The gap of an oxide of Zn, Cd, In or tetravalent Sn in r²SCAN is often half the real one."], "caution": "The crystal's structure or ground state is in some doubt; see the notes after the results.", "structure": {"cell": {"a": 7.974, "b": 5.516, "c": 5.611}, "sites": [["In", "8d", 0.1146, 0.2475, 0.0288], ["O", "4c", 0, 0.9573, 0.25], ["O", "8d", 0.1508, 0.3903, 0.3955]], "relaxed_in": "r²SCAN", "starting_structure": "a calculated one from the Materials Project"}, "values": {"has_imaginary_modes": false, "highest_frequency_cm-1": 620, "optical_frequencies_at_gamma_cm-1": [96, 106, 109, 114, 121, 124, 136, 148, 159, 161, 167, 170, 171, 179, 180, 186, 195, 213, 220, 258, 259, 268, 278, 279, 280, 303, 316, 320, 324, 328, 330, 356, 364, 372, 394, 395, 410, 418, 428, 430, 436, 450, 479, 485, 492, 504, 509, 513, 524, 534, 540, 545, 566, 575, 578, 618, 618], "frequencies_at_zone_boundary_cm-1": {"q = (1/2, 0, 0)": [64, 64, 68, 68, 114, 114, 127, 127, 135, 135, 145, 145, 151, 151, 154, 154, 171, 171, 196, 196, 242, 242, 244, 244, 279, 279, 280, 280, 308, 308, 338, 338, 338, 338, 354, 354, 373, 373, 437, 437, 447, 447, 447, 447, 460, 460, 475, 475, 525, 525, 527, 527, 540, 540, 571, 571, 577, 577, 619, 619], "q = (0, 0, 1/2)": [75, 75, 80, 80, 109, 109, 111, 111, 132, 132, 143, 143, 155, 155, 161, 161, 191, 191, 217, 217, 221, 221, 229, 229, 274, 274, 286, 286, 320, 320, 332, 332, 356, 356, 372, 372, 403, 403, 408, 408, 416, 416, 457, 457, 467, 467, 480, 480, 522, 522, 537, 537, 539, 539, 559, 559, 592, 592, 611, 611], "q = (0, 1/2, 0)": [79, 79, 89, 89, 105, 105, 106, 106, 128, 128, 142, 142, 156, 156, 175, 175, 190, 190, 207, 207, 213, 213, 240, 240, 250, 250, 289, 289, 313, 313, 320, 320, 355, 355, 382, 382, 399, 399, 406, 406, 421, 421, 431, 431, 456, 456, 482, 482, 504, 504, 521, 521, 557, 557, 577, 577, 592, 592, 619, 619], "q = (0, 1/2, 1/2)": [94, 94, 94, 94, 112, 112, 112, 112, 124, 124, 124, 124, 146, 146, 146, 146, 189, 189, 189, 189, 244, 244, 244, 244, 287, 287, 287, 287, 316, 316, 316, 316, 360, 360, 360, 360, 407, 407, 407, 407, 445, 445, 445, 445, 478, 478, 478, 478, 527, 527, 527, 527, 544, 544, 544, 544, 601, 601, 601, 601], "q = (1/2, 1/2, 0)": [95, 95, 101, 101, 102, 102, 108, 108, 119, 119, 122, 122, 173, 173, 186, 186, 192, 192, 200, 200, 222, 222, 222, 222, 261, 261, 266, 266, 312, 312, 318, 318, 382, 382, 388, 388, 390, 390, 404, 404, 423, 423, 440, 440, 462, 462, 470, 470, 499, 499, 513, 513, 563, 563, 583, 583, 585, 585, 620, 620], "q = (1/2, 0, 1/2)": [97, 97, 97, 97, 102, 102, 102, 102, 114, 114, 114, 114, 184, 184, 184, 184, 206, 206, 206, 206, 215, 215, 215, 215, 278, 278, 278, 278, 331, 331, 331, 331, 365, 365, 365, 365, 410, 410, 410, 410, 424, 424, 424, 424, 481, 481, 481, 481, 524, 524, 524, 524, 550, 550, 550, 550, 604, 604, 604, 604], "q = (1/2, 1/2, 1/2)": [99, 99, 99, 99, 107, 107, 107, 107, 121, 121, 121, 121, 144, 144, 144, 144, 211, 211, 211, 211, 232, 232, 232, 232, 284, 284, 284, 284, 314, 314, 314, 314, 365, 365, 365, 365, 409, 409, 409, 409, 442, 442, 442, 442, 480, 480, 480, 480, 525, 525, 525, 525, 542, 542, 542, 542, 603, 603, 603, 603]}, "dispersion_cm-1": {"(ζ, 0, 0)": {"ζ = 0": [0, 0, 0, 99, 106, 109, 114, 121, 124, 136, 148, 159, 161, 167, 170, 171, 180, 180, 186, 195, 213, 220, 258, 259, 278, 279, 280, 303, 310, 316, 320, 323, 328, 346, 356, 364, 372, 394, 410, 418, 428, 430, 436, 450, 479, 479, 492, 504, 509, 513, 524, 534, 540, 545, 566, 573, 575, 578, 618, 618], "ζ = 1/4*": [33, 35, 61, 89, 97, 112, 116, 129, 134, 138, 151, 156, 157, 157, 161, 163, 164, 182, 191, 196, 226, 228, 253, 255, 276, 279, 280, 297, 305, 310, 328, 331, 337, 344, 351, 366, 367, 385, 423, 423, 437, 439, 442, 448, 468, 476, 484, 487, 515, 518, 532, 533, 536, 544, 568, 574, 574, 578, 618, 619], "ζ = 1/2": [64, 64, 68, 68, 114, 114, 127, 127, 135, 135, 145, 145, 151, 151, 154, 154, 171, 171, 196, 196, 242, 242, 244, 244, 279, 279, 280, 280, 308, 308, 338, 338, 338, 338, 354, 354, 373, 373, 437, 437, 447, 447, 447, 447, 460, 460, 475, 475, 525, 525, 527, 527, 540, 540, 571, 571, 577, 577, 619, 619]}, "(0, ζ, 0)": {"ζ = 0": [0, 0, 0, 96, 106, 109, 114, 121, 124, 136, 148, 159, 162, 167, 170, 171, 179, 180, 186, 195, 213, 220, 258, 261, 268, 278, 279, 280, 303, 320, 323, 328, 330, 356, 364, 364, 372, 394, 395, 410, 418, 430, 436, 450, 471, 485, 492, 504, 509, 513, 524, 534, 540, 545, 566, 575, 578, 597, 618, 618], "ζ = 1/4*": [43, 49, 91, 101, 102, 107, 107, 115, 121, 129, 134, 137, 156, 171, 172, 172, 173, 199, 203, 206, 213, 219, 242, 252, 255, 263, 282, 299, 307, 309, 325, 326, 339, 348, 373, 377, 391, 396, 399, 408, 421, 424, 431, 449, 451, 477, 492, 495, 496, 504, 519, 535, 549, 555, 572, 576, 582, 596, 619, 619], "ζ = 1/2": [79, 79, 89, 89, 105, 105, 106, 106, 128, 128, 142, 142, 156, 156, 175, 175, 190, 190, 207, 207, 213, 213, 240, 240, 250, 250, 289, 289, 313, 313, 320, 320, 355, 355, 382, 382, 399, 399, 406, 406, 421, 421, 431, 431, 456, 456, 482, 482, 504, 504, 521, 521, 557, 557, 577, 577, 592, 592, 619, 619]}, "(0, 0, ζ)": {"ζ = 0": [0, 0, 0, 96, 108, 109, 114, 121, 124, 136, 148, 159, 161, 167, 171, 172, 179, 180, 186, 195, 213, 220, 258, 259, 268, 278, 279, 298, 303, 316, 320, 323, 330, 356, 364, 372, 378, 394, 395, 413, 418, 428, 436, 450, 479, 485, 492, 504, 509, 510, 513, 524, 534, 540, 566, 575, 578, 609, 618, 618], "ζ = 1/4*": [43, 46, 89, 96, 97, 105, 118, 121, 125, 129, 135, 149, 149, 158, 161, 174, 191, 197, 197, 203, 212, 220, 246, 252, 272, 274, 277, 300, 312, 316, 317, 342, 344, 353, 371, 372, 378, 397, 406, 415, 423, 430, 431, 461, 471, 474, 479, 493, 518, 518, 520, 523, 545, 548, 558, 567, 578, 609, 613, 615], "ζ = 1/2": [75, 75, 80, 80, 109, 109, 111, 111, 132, 132, 143, 143, 155, 155, 161, 161, 191, 191, 217, 217, 221, 221, 229, 229, 274, 274, 286, 286, 320, 320, 332, 332, 356, 356, 372, 372, 403, 403, 408, 408, 416, 416, 457, 457, 467, 467, 480, 480, 522, 522, 537, 537, 539, 539, 559, 559, 592, 592, 611, 611]}}, "density_of_states": {"bin_width_cm-1": 40, "percent_of_modes": [0, 2, 12, 10, 7, 8, 5, 7, 6, 6, 8, 8, 5, 8, 5, 4]}, "mean_frequency_cm-1": 324, "mean_frequency_by_element_cm-1": {"In": 172, "O": 426}, "debye_temperature_of_the_mean_frequency_K": 622, "widest_gap_cm-1": 0, "zero_point_energy_meV_per_atom": 60.3, "vibrational_free_energy_meV_per_atom": {"50 K": 60, "100 K": 59, "200 K": 49, "298 K": 31, "600 K": -60, "1000 K": -237}, "vibrational_entropy_J_per_K_mol_atoms": {"50 K": 1.3, "100 K": 5.1, "200 K": 13.5, "298 K": 20.7, "600 K": 36.1, "1000 K": 48.4}, "isochoric_heat_capacity_J_per_K_mol_atoms": {"50 K": 3.1, "100 K": 8.4, "200 K": 16.1, "298 K": 19.9, "600 K": 23.5, "1000 K": 24.4}, "isochoric_specific_heat_at_298_K_J_per_g_K": 0.358, "mean_on_site_force_constant_N_per_m": {"In": 252, "O": 185}, "rms_displacement_along_one_axis_at_298_K_Å": {"In": 0.064, "O": 0.074}, "rms_displacement_along_one_axis_at_0_K_Å": {"In": 0.032, "O": 0.053}, "rms_displacement_by_axis_at_298_K_Å": {"In": {"a": 0.066, "b": 0.063, "c": 0.064}, "O": {"a": 0.075, "b": 0.072, "c": 0.074}}}, "measured": ["Measured on In2O3 (Ia-3): heat capacity 92 J/(mol K), or 18.4 J/(K·mol of atoms) (298.15 K).", "Measured on In2O3 (Ia-3): heat capacity 92 J/(mol K) (298.15 K).", "Measured on In2O3 (Ia-3): heat capacity 92.11 J/(mol K) (298 K).", "Measured on In2O3 (cubic bixbyite, Ia-3): highest zone-centre phonon 628 cm⁻¹ (powder, 300 K, Raman scattering).", "Measured on In2O3 (Ia-3): highest zone-centre phonon 636 cm⁻¹ (at 10 K, by Raman spectroscopy, on a single crystal).", "Measured on In2O3 (cubic bixbyite, Ia-3): highest zone-centre phonon 636.2 cm⁻¹ (single crystal, 10 K, Raman spectroscopy).", "Measured on In2O3 (Ia-3): standard entropy 104.2 J/(mol K) (298.15 K, evaluated compilation).", "Measured on In2O3 (cubic, Ia-3): standard entropy 104 J/(mol K), or 20.8 J/(K·mol of atoms)."], "ground_state": {"method": "r²SCAN", "program": "dft", "energy_above_hull_meV_per_atom": 39, "magnetic_order": "none"}, "notes_on_the_results": {"notes": ["The optical frequencies at Γ are without the shift of the longitudinal modes, which takes none above the highest.", "The zone's boundary is listed only where a wave doubles the cell. The softest mode there has 86% of its kinetic energy on In and 14% on O, and moves the atoms mostly along c.", "The spectrum has no gap wider than 6 cm⁻¹.", "The remaining notes are on the crystal's structure and ground state.", "The crystal lies 39 meV per atom above another structure of this formula, a measured one (COD 2310009) in space group Ia-3."]}, "run_times": {"this_property": ["r²SCAN single point (20 atoms, 128 k-points): 30 s on 4 vCPUs (AMD EPYC).", "r²SCAN single point, 72 runs: from 14 s (20 atoms, 128 k-points) to 92 s (40 atoms, 64 k-points) on 16 vCPUs, summing to 39 min.", "r²SCAN DFPT permittivity and Born charges with their ground state (20 atoms, 72 k-points, further k-points of its own for the field's response): 38 s on 16 vCPUs (AMD EPYC).", "phonopy, phonon spectrum and thermal properties from given force constants (20 atoms): 8 s on 4 vCPUs (Intel Xeon).", "phonopy, phonon density of states from given force constants (20 atoms): 2 s on 4 vCPUs (Intel Xeon).", "phonopy, phonon dispersion from given force constants (20 atoms): 2 s on 4 vCPUs (Intel Xeon).", "Together these used 11 vCPU-hours."]}}